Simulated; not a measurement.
{"formula": "CaLa2Zn", "space_group": "P4/mmm", "property": "plasma frequency and Fermi velocity", "method": {"name": "r²SCAN", "program": "The DFT code and BoltzTraP2 26.3.1", "known_error": "In our tests on 28 metals, its plasma frequencies missed the measured ones by 13% in the median and were mostly too high, most of all in the magnets Fe and FeSn, at 1.7 and 2.6 times the measured."}, "notes": ["BoltzTraP2 interpolated the bands from 6256 irreducible k-points. The sums over the Fermi surface are at 300 K, without spin–orbit coupling. The plasma frequency is Drude's, unscreened. All electrons are taken to have one mean free path λ, which isn't calculated. Correlations that make electrons heavier are left out."], "values": {"plasma_frequency_eV": 2.88, "rms_fermi_velocity_1e5_m_per_s": 3.21, "resistivity_times_mean_free_path_1e-16_ohm_m2": 20.7, "lowest_plasma_frequency_eV": 2.88, "highest_plasma_frequency_eV": 2.89, "resistivity_times_mean_free_path_along_best_axis_1e-16_ohm_m2": 19.9, "resistivity_times_mean_free_path_along_worst_axis_1e-16_ohm_m2": 21.2}, "structure": {"cell": {"a": 3.87, "c": 9.073}, "sites": [["Ca", "1a", 0, 0, 0], ["La", "2h", 0.5, 0.5, 0.3171], ["Zn", "1b", 0, 0, 0.5]], "relaxed_in": "r²SCAN", "starting_structure": "a calculated one from the Alexandria database"}, "ground_state": {"method": "r²SCAN", "program": "dft", "energy_above_hull_meV_per_atom": 43, "magnetic_order": "none"}, "notes_on_the_results": {"notes": ["The plasma frequency is 2.89 eV in the ab plane and 2.88 along c, with a root mean square of 2.88. On their own k-mesh, these sums have 1.05 states per eV and atom at the Fermi level.", "The resistivity times λ is 21.2 × 10⁻¹⁶ Ω m² in the ab plane and 19.9 along c, with a harmonic mean of 20.7."]}, "run_times": {"this_property": ["r²SCAN single point with band energies, 8 runs (4 atoms, 294 k-points): from 10 s (bands at 147 k-points) to 20 s (bands at 320 k-points) on 4 vCPUs (AMD EPYC), summing to 2.0 min.", "r²SCAN single point with band energies, 7 runs (4 atoms, 294 k-points): from 10 s (bands at 936 k-points) to 16 s (bands at 1,564 k-points) on 16 vCPUs (AMD EPYC), summing to 90 s.", "BoltzTraP2, band interpolation and Boltzmann transport, 5 runs (4 atoms, 4 bands): from 3 s (72 irreducible k-points) to 30 s (2,295 irreducible k-points) on 4 vCPUs, summing to 46 s.", "BoltzTraP2, band interpolation and Boltzmann transport (4 atoms, 4 bands, 6,256 irreducible k-points): 3.1 min on 32 vCPUs (AMD EPYC).", "Together these used 2.2 vCPU-hours."]}}